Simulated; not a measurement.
{"formula": "Pd7InTe2", "space_group": "I4/mmm", "property": "plasma frequency and Fermi velocity", "method": {"name": "r²SCAN", "program": "The DFT code and BoltzTraP2 26.3.1", "known_error": "In our tests on 28 metals, its plasma frequencies missed the measured ones by 13% in the median and were mostly too high, most of all in the magnets Fe and FeSn, at 1.7 and 2.6 times the measured."}, "caution": "Some of these results are doubtful; see the notes after them.", "structure": {"cell": {"a": 4.082, "c": 21.928}, "sites": [["Pd", "2a", 0, 0, 0], ["Pd", "4d", 0, 0.5, 0.25], ["Pd", "8g", 0, 0.5, 0.0888], ["In", "2b", 0, 0, 0.5], ["Te", "4e", 0, 0, 0.1679]], "relaxed_in": "r²SCAN", "starting_structure": "a calculated one from the Alexandria database"}, "values": {"plasma_frequency_eV": null, "rms_fermi_velocity_1e5_m_per_s": null, "resistivity_times_mean_free_path_1e-16_ohm_m2": null}, "ground_state": {"method": "r²SCAN", "program": "dft", "energy_above_hull_meV_per_atom": 35, "magnetic_order": "none"}, "notes_on_the_results": {"notes": ["The sums over the Fermi surface are at 300 K, without spin–orbit coupling. The plasma frequency is Drude's, unscreened. All electrons are taken to have one mean free path λ, which isn't calculated. Correlations that make electrons heavier are left out. The figures below failed a check, so they are only a guide, and aren't given as values.", "The plasma frequency is 3.27 eV in the ab plane and 3.25 along c, with a root mean square of 3.26. The root-mean-square velocity is 3.77 × 10⁵ m/s. On their own k-mesh, these sums have 0.52 states per eV and atom at the Fermi level.", "The resistivity times λ is 18.3 × 10⁻¹⁶ Ω m² in the ab plane and 29.5 along c, with a harmonic mean of 20.9.", "These figures aren't quite converged: between the two densest k-meshes that were used, the lowest, the middle and the highest plasma frequency differ by 0.16, 0.08 and 0.08 eV, and their root mean square by 3%.", "These figures fail our check of the slopes at some points, where the interpolated ones are about 7% too shallow."]}, "run_times": {"this_property": ["r²SCAN single point with band energies (10 atoms, 256 k-points, bands at 60 k-points): 26 s on 4 vCPUs (Intel Xeon).", "r²SCAN single point with band energies, 30 runs (10 atoms, 256 k-points): from 11 s (bands at 320 k-points) to 1.8 min (bands at 1,028 k-points) on 16 vCPUs, summing to 15 min.", "BoltzTraP2, band interpolation and Boltzmann transport, 5 runs (10 atoms, 7 bands): from 7 s (60 irreducible k-points) to 34 s (1,872 irreducible k-points) on 4 vCPUs (AMD EPYC), summing to 70 s.", "BoltzTraP2, band interpolation and Boltzmann transport, 2 runs (10 atoms, 7 bands): 1.7 min (5,026 irreducible k-points) and 20 min (14,396 irreducible k-points) on 32 vCPUs (Intel Xeon).", "Together these used 15 vCPU-hours."]}}